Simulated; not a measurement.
{"material": "amorphous Zr₀.₈La₀.₂O₁.₉ on monolayer WSe₂", "family": "amorphous insulators on monolayer channels", "design": {"channel": "WSe2", "host": "Zr", "guest": "La", "share": 0.2, "nitrogen": 0}, "what": "one periodic stack of amorphous Zr₀.₈La₀.₂O₁.₉ and monolayer WSe₂, with two interfaces", "formula": "La8W12Zr32H8O80Se24", "method": "A stack is periodic, with one perfect trigonal prismatic sheet of 12 formula units between the two faces of a film of the insulator. The film was melted and quenched alone by the learned potential PET-MAD, with every mass set to 25 u, and four hydrogens on each face, which extra anions balance (two H₂O in an oxide). Restraints kept it within 21 Å, the anions apart, and each hydrogen on an anion near its face. That potential, with D3's dispersion, laid the sheet on the film and set the stack's height. Then r²SCAN+rVV10 relaxed its atoms for up to about eight steps at Γ, and r²SCAN at one other k-point lined up the sheet and the film's middle by the potentials at their atoms. The insulator's edges are medians over 6 cells of the glass alone, which PET-MAD quenched and r²SCAN relaxed. They are from PBE0 with 1/ε∞ of exact exchange, in one snapshot of PET-MAD's zero-point and 300 K vibrations. The sheet is cut from the 2H crystal, as r²SCAN+rVV10 relaxes that. Its edges are the free sheet's in HSE06, each moved as spin–orbit coupling moves r²SCAN's. The code is our DFT code, but for the crystal, the spin–orbit shifts and the glass's ε∞, which are VASP's.", "check_against_measurements": {"summary": "This method failed its check, against 20 barriers for holes by photoemission on MoS₂ and WS₂ of one or more layers. A change of insulator was 1.31 eV off (root mean square), where 0.5 was allowed and predicting no change gives 1.28. The values were 1.0 eV off, and the worst, one each of TiO₂ and ZnO, 2.5 eV. Three changes of channel on silica were 0.95 eV off, against 0.57. Six conduction edges by internal photoemission were from 0.4 eV too low to 1.4 eV too high. These figures are from before hydrogen was tethered to the anions in the melt. The channel's gap, which the barrier for electrons subtracts, is unchecked, as are the density, the permittivity and the bonds.", "properties": {}}, "caveats": ["The barriers rest on the dipoles of the film's faces, which the potential and the assumed amount of hydrogen set, and the standard errors leave that out. The potential feels no long-range field, and nothing keeps a film unpolarised. So a stack's barriers are for the film's middle, between faces whose own can differ by 2 eV. An insulator that is grown on a sheet may meet it quite differently, and its screening of the sheet's gap isn't included.", "A stack has a gap if r²SCAN gives it over 0.3 eV at its one k-point. The others are averaged in, and the mean is unsound if they are the majority.", "By our own rule, a cell is partly crystallised if its cations' strongest Bragg peak is over half a perfect crystal's. Glassy ones have 0.15 to 0.4 of it, and some lie between.", "The hybrid's gaps of these glasses can miss those of real films by about 2 eV either way. Silica's is 9.9 eV against a measured 8.9 (Afanas'ev and Stesmans, 2000).", "The quick quench leaves defects in some films, such as molecules of water, or silicon with under four anions."], "this_stack": {"electron_barrier_ev": 1.92, "hole_barrier_ev": 2.024, "r2scan_gap_at_one_k_point_ev": 2.295}, "mean_of_all_stacks": {"electron_barrier_ev": 1.833, "hole_barrier_ev": 2.112, "percent_with_a_gap": 100.0}, "partly_crystallised": false, "strongest_bragg_peak_of_the_cations": 0.264, "closest_pair_across_without_hydrogen": {"atoms": "Se–O", "angstrom": 3.03}, "hydrogens_on_no_anion": 0, "oxygens_with_two_or_more_hydrogens": 0, "quench_ps": 14.4, "structure_from_learned_potential": {"lattice_angstrom": [[11.424, 0.0, 0.0], [-5.712, 9.894, 0.0], [0.0, 0.0, 24.659]], "sites_fractional": [["W", 0.1555, 0.6421, 0.0557], ["Se", 0.8219, 0.3094, 0.9879], ["Se", 0.8229, 0.3087, 0.1232], ["W", 0.3234, 0.9761, 0.0551], ["Se", 0.9878, 0.6408, 0.9884], ["Se", 0.9876, 0.6411, 0.1226], ["W", 0.1576, 0.1435, 0.0545], ["Se", 0.821, 0.8071, 0.9879], ["Se", 0.8224, 0.8097, 0.1234], ["W", 0.3225, 0.4756, 0.0558], ["Se", 0.9891, 0.1424, 0.9875], ["Se", 0.9896, 0.1417, 0.1206], ["W", 0.487, 0.8074, 0.0558], ["Se", 0.1564, 0.4764, 0.9882], ["Se", 0.1548, 0.475, 0.123], ["W", 0.4882, 0.3096, 0.0559], ["Se", 0.1553, 0.9745, 0.9877], ["Se", 0.1559, 0.9751, 0.121], ["W", 0.6547, 0.6425, 0.0563], ["Se", 0.3237, 0.3107, 0.9875], ["Se", 0.3214, 0.3083, 0.1234], ["W", 0.8224, 0.9743, 0.0549], ["Se", 0.489, 0.6421, 0.9884], ["Se", 0.4881, 0.6426, 0.1236], ["W", 0.6556, 0.1443, 0.0555], ["Se", 0.322, 0.8083, 0.988], ["Se", 0.3215, 0.8095, 0.1231], ["W", 0.8209, 0.4744, 0.056], ["Se", 0.4894, 0.1438, 0.988], ["Se", 0.4888, 0.1432, 0.1233], ["W", 0.9874, 0.8077, 0.0553], ["Se", 0.6552, 0.4761, 0.9887], ["Se", 0.6547, 0.4755, 0.1238], ["W", 0.9889, 0.3097, 0.055], ["Se", 0.6545, 0.9744, 0.9891], ["Se", 0.6554, 0.9766, 0.1213], ["O", 0.5518, 0.7993, 0.5532], ["Zr", 0.5648, 0.7006, 0.6204], ["La", 0.3136, 0.8076, 0.3816], ["O", 0.2142, 0.3032, 0.7423], ["O", 0.3853, 0.974, 0.6792], ["O", 0.9395, 0.8068, 0.7041], ["O", 0.5502, 0.8046, 0.8376], ["O", 0.6249, 0.67, 0.7522], ["O", 0.1315, 0.8508, 0.6356], ["O", 0.5837, 0.0566, 0.586], ["Zr", 0.0869, 0.396, 0.373], ["O", 0.8548, 0.1929, 0.7918], ["Zr", 0.1461, 0.1935, 0.2933], ["O", 0.0851, 0.7569, 0.2403], ["O", 0.9293, 0.638, 0.5786], ["Zr", 0.6805, 0.9952, 0.8155], ["Zr", 0.3636, 0.6987, 0.5119], ["O", 0.723, 0.3981, 0.5825], ["O", 0.0128, 0.3219, 0.7113], ["Zr", 0.0054, 0.1664, 0.7638], ["Zr", 0.7237, 0.5546, 0.528], ["Zr", 0.2606, 0.7796, 0.6403], ["O", 0.0121, 0.1944, 0.3517], ["O", 0.6961, 0.8827, 0.6619], ["Zr", 0.3865, 0.563, 0.3244], ["O", 0.2621, 0.7749, 0.5603], ["O", 0.7086, 0.7315, 0.3614], ["Zr", 0.3651, 0.123, 0.3565], ["O", 0.655, 0.6103, 0.4551], ["Zr", 0.7202, 0.7672, 0.2813], ["Zr", 0.93, 0.7904, 0.6217], ["La", 0.6295, 0.4357, 0.6725], ["O", 0.2285, 0.4039, 0.425], ["O", 0.4388, 0.2765, 0.6169], ["O", 0.3518, 0.238, 0.2936], ["O", 0.4696, 0.4768, 0.3663], ["Zr", 0.0768, 0.7019, 0.5098], ["Zr", 0.5793, 0.9931, 0.6638], ["O", 0.0005, 0.9887, 0.5979], ["Zr", 0.6044, 0.777, 0.42], ["O", 0.2072, 0.5896, 0.3435], ["O", 0.9156, 0.9177, 0.3084], ["Zr", 0.3554, 0.3864, 0.5859], ["Zr", 0.0811, 0.8832, 0.3016], ["O", 0.9818, 0.0577, 0.6983], ["Zr", 0.4291, 0.4303, 0.4461], ["O", 0.6627, 0.1031, 0.875], ["Zr", 0.7908, 0.8336, 0.7223], ["Zr", 0.8269, 0.6628, 0.4009], ["O", 0.9801, 0.1884, 0.2471], ["O", 0.5051, 0.8746, 0.4599], ["O", 0.5652, 0.1897, 0.3526], ["O", 0.1399, 0.0581, 0.3519], ["O", 0.73, 0.3461, 0.253], ["O", 0.7848, 0.645, 0.2603], ["O", 0.1259, 0.1605, 0.8296], ["O", 0.2171, 0.391, 0.3013], ["La", 0.2208, 0.0787, 0.6582], ["La", 0.7437, 0.3207, 0.4176], ["O", 0.9038, 0.3578, 0.3356], ["O", 0.0855, 0.8908, 0.5126], ["Zr", 0.3354, 0.2761, 0.7957], ["La", 0.9199, 0.5327, 0.2807], ["O", 0.6116, 0.2051, 0.6871], ["Zr", 0.556, 0.2171, 0.5499], ["O", 0.7864, 0.1304, 0.673], ["Zr", 0.215, 0.4574, 0.6931], ["O", 0.211, 0.691, 0.4602], ["O", 0.8335, 0.9589, 0.789], ["La", 0.0864, 0.3362, 0.5072], ["Zr", 0.2399, 0.0854, 0.4769], ["Zr", 0.9435, 0.136, 0.6276], ["O", 0.4121, 0.4557, 0.8318], ["O", 0.8816, 0.5915, 0.4689], ["O", 0.4836, 0.7567, 0.3551], ["O", 0.2786, 0.0863, 0.7459], ["O", 0.4238, 0.1673, 0.8351], ["O", 0.5235, 0.6073, 0.2665], ["O", 0.6747, 0.2761, 0.7855], ["O", 0.8012, 0.7591, 0.55], ["O", 0.9517, 0.3027, 0.5939], ["O", 0.5861, 0.3671, 0.4911], ["O", 0.3603, 0.2368, 0.4196], ["Zr", 0.9211, 0.0062, 0.385], ["Zr", 0.6554, 0.9967, 0.5176], ["O", 0.4394, 0.6221, 0.455], ["O", 0.0419, 0.5185, 0.5361], ["O", 0.5551, 0.538, 0.5697], ["O", 0.1656, 0.2722, 0.6242], ["O", 0.7636, 0.9347, 0.4635], ["O", 0.485, 0.3206, 0.743], ["La", 0.7754, 0.1495, 0.2942], ["O", 0.4433, 0.7855, 0.6501], ["O", 0.8442, 0.0572, 0.5528], ["O", 0.125, 0.0395, 0.2377], ["O", 0.6558, 0.1651, 0.4917], ["O", 0.1379, 0.574, 0.6528], ["Zr", 0.9218, 0.9379, 0.5119], ["O", 0.2912, 0.986, 0.4236], ["O", 0.3018, 0.3021, 0.5119], ["O", 0.6981, 0.9224, 0.2443], ["Zr", 0.4733, 0.1268, 0.7493], ["O", 0.723, 0.6747, 0.651], ["O", 0.7482, 0.997, 0.3629], ["O", 0.2788, 0.94, 0.3147], ["O", 0.8502, 0.4491, 0.6845], ["La", 0.5844, 0.4106, 0.2843], ["O", 0.0584, 0.1048, 0.4675], ["O", 0.9611, 0.3467, 0.4388], ["O", 0.922, 0.8551, 0.4308], ["O", 0.5718, 0.0023, 0.754], ["O", 0.405, 0.5202, 0.6547], ["O", 0.3623, 0.0981, 0.5358], ["O", 0.9985, 0.7206, 0.3508], ["O", 0.7467, 0.4865, 0.3584], ["O", 0.3078, 0.5891, 0.751], ["Zr", 0.4685, 0.6314, 0.7967], ["Zr", 0.9422, 0.4667, 0.608], ["Zr", 0.8065, 0.2784, 0.7249], ["O", 0.2988, 0.5249, 0.5512], ["H", 0.6629, 0.9105, 0.2078], ["H", 0.2074, 0.0638, 0.2185], ["H", 0.9648, 0.1445, 0.2123], ["H", 0.1671, 0.7862, 0.2201], ["H", 0.5985, 0.0746, 0.9042], ["H", 0.6847, 0.2606, 0.8234], ["H", 0.3717, 0.0916, 0.8585], ["H", 0.0889, 0.09, 0.8555]]}, "structure_after_r2scan": {"lattice_angstrom": [[11.424, 0.0, 0.0], [-5.712, 9.894, 0.0], [0.0, 0.0, 24.659]], "sites_fractional": [["W", 0.125, 0.5973, 0.0488], ["Se", 0.7939, 0.2664, 0.9813], ["Se", 0.7927, 0.2635, 0.1171], ["W", 0.2923, 0.9304, 0.0482], ["Se", 0.958, 0.5966, 0.9812], ["Se", 0.9586, 0.5976, 0.117], ["W", 0.1262, 0.0976, 0.0481], ["Se", 0.792, 0.7634, 0.9805], ["Se", 0.7922, 0.7646, 0.1166], ["W", 0.2927, 0.4312, 0.0485], ["Se", 0.9592, 0.098, 0.9803], ["Se", 0.959, 0.0963, 0.1156], ["W", 0.4577, 0.7627, 0.048], ["Se", 0.1257, 0.4311, 0.9809], ["Se", 0.1257, 0.4307, 0.1165], ["W", 0.459, 0.2649, 0.0487], ["Se", 0.1252, 0.9302, 0.9805], ["Se", 0.1258, 0.9304, 0.1156], ["W", 0.6255, 0.5978, 0.0487], ["Se", 0.293, 0.2649, 0.9805], ["Se", 0.2918, 0.2642, 0.1164], ["W", 0.7928, 0.9303, 0.0479], ["Se", 0.4591, 0.597, 0.9803], ["Se", 0.4589, 0.5976, 0.1164], ["W", 0.6266, 0.0991, 0.0482], ["Se", 0.2914, 0.7632, 0.9805], ["Se", 0.2921, 0.7641, 0.1162], ["W", 0.7923, 0.4307, 0.0495], ["Se", 0.459, 0.0983, 0.981], ["Se", 0.4589, 0.0975, 0.1161], ["W", 0.9583, 0.7636, 0.0486], ["Se", 0.6263, 0.4311, 0.9812], ["Se", 0.625, 0.4312, 0.117], ["W", 0.9591, 0.2643, 0.0487], ["Se", 0.6252, 0.9303, 0.9807], ["Se", 0.6249, 0.9307, 0.1144], ["O", 0.5633, 0.8141, 0.5573], ["Zr", 0.5778, 0.7169, 0.6247], ["La", 0.3013, 0.8046, 0.381], ["O", 0.2244, 0.3209, 0.7459], ["O", 0.3951, 0.988, 0.6838], ["O", 0.9607, 0.8363, 0.7054], ["O", 0.5557, 0.8207, 0.8402], ["O", 0.6383, 0.6974, 0.7544], ["O", 0.1438, 0.8656, 0.636], ["O", 0.5914, 0.0715, 0.5878], ["Zr", 0.0853, 0.3943, 0.3737], ["O", 0.864, 0.2105, 0.7956], ["Zr", 0.1481, 0.2, 0.2921], ["O", 0.0954, 0.7618, 0.2382], ["O", 0.9372, 0.6494, 0.5817], ["Zr", 0.6902, 0.0098, 0.8184], ["Zr", 0.3725, 0.7102, 0.5173], ["O", 0.734, 0.4105, 0.5839], ["O", 0.0231, 0.3419, 0.7166], ["Zr", 0.0163, 0.1863, 0.7682], ["Zr", 0.7398, 0.5728, 0.5314], ["Zr", 0.2707, 0.7935, 0.6453], ["O", 0.0275, 0.1954, 0.3569], ["O", 0.7108, 0.9039, 0.664], ["Zr", 0.384, 0.5504, 0.3335], ["O", 0.2731, 0.7877, 0.565], ["O", 0.7326, 0.7708, 0.3652], ["Zr", 0.365, 0.1304, 0.3565], ["O", 0.6749, 0.6308, 0.4571], ["Zr", 0.7209, 0.7721, 0.2819], ["Zr", 0.9423, 0.8068, 0.6232], ["La", 0.6388, 0.4502, 0.6743], ["O", 0.249, 0.4255, 0.4171], ["O", 0.449, 0.2877, 0.6189], ["O", 0.3586, 0.2553, 0.2956], ["O", 0.4974, 0.4906, 0.3717], ["Zr", 0.0907, 0.7176, 0.5147], ["Zr", 0.5907, 0.0103, 0.6662], ["O", 0.0081, 0.0036, 0.6013], ["Zr", 0.6002, 0.7728, 0.4263], ["O", 0.1822, 0.5871, 0.3424], ["O", 0.9233, 0.9331, 0.3012], ["Zr", 0.3686, 0.4027, 0.5903], ["Zr", 0.091, 0.8958, 0.2967], ["O", 0.9891, 0.0785, 0.7018], ["Zr", 0.4539, 0.438, 0.4511], ["O", 0.6669, 0.1197, 0.8762], ["Zr", 0.8088, 0.858, 0.7243], ["Zr", 0.8468, 0.6864, 0.4045], ["O", 0.978, 0.1904, 0.2468], ["O", 0.5086, 0.8757, 0.4636], ["O", 0.5703, 0.2141, 0.3488], ["O", 0.1505, 0.0627, 0.3472], ["O", 0.748, 0.3602, 0.253], ["O", 0.7923, 0.6556, 0.264], ["O", 0.1365, 0.1757, 0.8333], ["O", 0.2151, 0.3971, 0.3004], ["La", 0.2252, 0.0917, 0.6611], ["La", 0.7523, 0.3267, 0.4174], ["O", 0.8998, 0.3509, 0.3368], ["O", 0.0916, 0.9009, 0.5154], ["Zr", 0.3453, 0.2922, 0.7985], ["La", 0.94, 0.5462, 0.2882], ["O", 0.6204, 0.2205, 0.6895], ["Zr", 0.5652, 0.2298, 0.5526], ["O", 0.7974, 0.1515, 0.674], ["Zr", 0.2239, 0.4716, 0.6948], ["O", 0.2212, 0.7004, 0.4647], ["O", 0.847, 0.9789, 0.7926], ["La", 0.1051, 0.3553, 0.5095], ["Zr", 0.2461, 0.0929, 0.4788], ["Zr", 0.9501, 0.1472, 0.6289], ["O", 0.4245, 0.4744, 0.8328], ["O", 0.8999, 0.616, 0.4715], ["O", 0.4706, 0.7417, 0.3638], ["O", 0.2866, 0.1036, 0.7487], ["O", 0.4272, 0.1738, 0.8375], ["O", 0.5256, 0.6098, 0.2748], ["O", 0.6813, 0.29, 0.7885], ["O", 0.8129, 0.7749, 0.5524], ["O", 0.9691, 0.3172, 0.5955], ["O", 0.5976, 0.3853, 0.4925], ["O", 0.3655, 0.2435, 0.4221], ["Zr", 0.8999, 0.0013, 0.3769], ["Zr", 0.6618, 0.0077, 0.5188], ["O", 0.4498, 0.6195, 0.4671], ["O", 0.0499, 0.531, 0.5392], ["O", 0.5717, 0.5533, 0.5748], ["O", 0.179, 0.2867, 0.6285], ["O", 0.7678, 0.9459, 0.4613], ["O", 0.4948, 0.3354, 0.7458], ["La", 0.7588, 0.1643, 0.285], ["O", 0.455, 0.8013, 0.6536], ["O", 0.8469, 0.0666, 0.554], ["O", 0.1414, 0.0552, 0.2338], ["O", 0.6593, 0.175, 0.4925], ["O", 0.1458, 0.5875, 0.6553], ["Zr", 0.9297, 0.9543, 0.5114], ["O", 0.2925, 0.991, 0.4229], ["O", 0.322, 0.3305, 0.5146], ["O", 0.6995, 0.9223, 0.2402], ["Zr", 0.481, 0.1417, 0.7511], ["O", 0.7392, 0.6953, 0.6554], ["O", 0.7461, 0.0239, 0.3564], ["O", 0.2893, 0.9504, 0.3122], ["O", 0.8587, 0.4634, 0.6871], ["La", 0.5968, 0.4183, 0.2904], ["O", 0.0828, 0.1303, 0.4841], ["O", 0.9695, 0.3558, 0.4411], ["O", 0.9419, 0.8843, 0.4309], ["O", 0.5875, 0.0203, 0.7557], ["O", 0.4209, 0.5345, 0.6595], ["O", 0.3729, 0.1123, 0.5363], ["O", 0.0147, 0.7441, 0.3517], ["O", 0.7705, 0.5075, 0.3626], ["O", 0.3174, 0.6062, 0.7519], ["Zr", 0.4784, 0.6499, 0.7979], ["Zr", 0.951, 0.4772, 0.6105], ["Zr", 0.815, 0.294, 0.7285], ["O", 0.306, 0.5405, 0.56], ["H", 0.6495, 0.9002, 0.2065], ["H", 0.2281, 0.0839, 0.2173], ["H", 0.9465, 0.1174, 0.2208], ["H", 0.1831, 0.787, 0.2234], ["H", 0.5834, 0.0974, 0.8942], ["H", 0.6915, 0.2691, 0.8258], ["H", 0.3558, 0.0922, 0.8535], ["H", 0.0952, 0.0951, 0.8553]]}, "definitions": "The barrier for holes is the channel's valence edge less the insulator's, and that for electrons is the insulator's conduction edge less the channel's. By our own rule, the glass's valence edge passes over one filled level for every 20 anions, which in oxides usually puts it 0.2 to 0.7 eV under the highest, and with nitrogen can put it further. Its conduction edge passes over up to as many empty levels that are spread over fewer than ten atoms.", "run_times": ["r²SCAN and HSE06 on the channel in our DFT code, 2 runs (3 to 12 atoms): 24 to 45 s each on 16 vCPUs (AMD EPYC, Intel Xeon).", "melt, quench and vibrations of the glass with PET-MAD, 6 runs (87 atoms): 1,608 to 2,473 s each on 4 vCPUs (AMD EPYC).", "r²SCAN relaxation of the glass in our DFT code, 6 runs (87 atoms): 138 to 310 s each on 16 vCPUs (AMD EPYC, Intel Xeon).", "levels of the glass in our DFT code, once with HSE06 and twice with dielectric-dependent PBE0, 6 runs (87 atoms): 218 to 367 s each on 16 vCPUs (AMD EPYC, Intel Xeon).", "melt and quench of the film with PET-MAD, 16 runs (128 atoms): 1,091 to 3,009 s each on 4 vCPUs (AMD EPYC, Intel Xeon).", "relaxation of the sheet on the film with PET-MAD and D3, 16 runs (164 atoms): 235 to 775 s each on 4 vCPUs (AMD EPYC, Intel Xeon).", "r²SCAN+rVV10 relaxation of the stack in our DFT code, 16 runs (164 atoms): 88 to 210 s each on 16 vCPUs (AMD EPYC, Intel Xeon)."]}